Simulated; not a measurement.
{"formula": "SrPt2AlSn", "space_group": "P2_1/m", "property": "Bader charges", "method": {"name": "r²SCAN, with Bader's analysis of the density", "program": "our DFT code", "known_error": "In our tests on over 100 crystals, our DFT code's and VASP's mean charges of an element differed by 0.01 e in the median, and by about 0.3 e at most, in perchlorates, where our DFT code's match a calculation with all the electrons."}, "notes": ["Sites are numbered by element in the order of the structure's list, and are given only where an element's atoms differ by 0.05 e or more.", "A Bader charge is not an oxidation state: in a salt it's usually smaller, and in an alloy it also counts how the atoms share the space.", "Our own script averages the atoms' charges, and gives any maximum of the density on a bond between two like atoms of a non-metal or metalloid to those atoms.", "Electrons between the atoms, as in an electride, count as an atom's unless the density has a maximum there.", "The values leave out spin–orbit coupling."], "structure": {"cell": {"a": 4.549, "b": 4.493, "c": 10.579, "beta": 91.43}, "sites": [["Sr", "2e", 0.2372, 0.25, 0.2522], ["Pt", "2e", 0.2588, 0.25, 0.6129], ["Pt", "2e", 0.7892, 0.25, 0.0007], ["Al", "2e", 0.7527, 0.25, 0.5003], ["Sn", "2e", 0.2818, 0.25, 0.8683]], "relaxed_in": "r²SCAN", "starting_structure": "a calculated one from the Open Quantum Materials Database"}, "values": {"mean_charges_e": {"Sr": 1.43, "Pt": -1.85, "Al": 1.74, "Sn": 0.52}, "charges_of_unlike_sites_e": {"Pt1": -2.66, "Pt2": -1.03}, "mean_basin_volumes_Å3": {"Sr": 18.6, "Pt": 30.0, "Al": 8.7, "Sn": 20.8}}, "ground_state": {"method": "r²SCAN", "program": "our DFT code", "energy_above_hull_meV_per_atom": 76, "magnetic_order": "none"}, "run_times": {"this_property": ["Our DFT code, r²SCAN single point with Bader charges (10 atoms, 432 k-points): 29 s on 16 vCPUs (Intel Xeon)."]}}